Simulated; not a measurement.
{"title": "Co-reactant's ligand exchange, on θ-TaN(0001), with a full layer of NH in the places of the next N: first Ta(NtBu)(NMe₂)₃ binds at N–H and loses NMe₂ as HNMe₂; and in this step NH₃ replaces the grafted group's NMe₂ with NH₂, releasing HNMe₂", "sort": "co-reactant's ligand exchange", "process": "Steps of this sort occur in a co-reactant's half-cycle of atomic layer deposition. These molecules and this surface are one of many combinations that were calculated for comparison, and need not be a working process.", "equation": "N–Ta(NtBu)(NMe₂)₂* + NH₃ → N–Ta(NtBu)(NH₂)(NMe₂)* + HNMe₂", "notation": "A star marks what is bound to the surface. The atoms before a grafted atom count the surface's hydrogens that its ligands have taken, and it may be bonded to more. NtBu is tert-butylimido and NMe₂ is dimethylamido.", "surface": "θ-TaN(0001), with a full layer of NH in the places of the next N, carrying the product of N–H* + Ta(NtBu)(NMe₂)₃ → N–Ta(NtBu)(NMe₂)₂* + HNMe₂. Its Ta atom is bonded to one N of the face's own", "molecules": ["Ta(NtBu)(NMe₂)₃, (tert-butylimido)tris(dimethylamido)tantalum", "NH₃, ammonia", "HNMe₂, dimethylamine"], "series": [{"series": "on several surfaces: first Ta(NtBu)(NMe₂)₃ binds at X–H and loses NMe₂ as HNMe₂; and in this step NH₃ replaces the grafted group's NMe₂ with NH₂, releasing HNMe₂", "what_changes": "the surface", "here": "θ-TaN(0001), with a full layer of NH in the places of the next N"}, {"series": "on θ-TaN(0001), with a full layer of NH in the places of the next N: first Ta(NtBu)L₃ binds at N–H and loses L as HL; and in this step NH₃ replaces the grafted group's L with NH₂, releasing HL", "what_changes": "the ligand L", "here": "NMe₂"}, {"series": "on θ-TaN(0001), with a full layer of NH in the places of the next N: first a precursor of Ta binds at N–H and loses NMe₂ as HNMe₂; and in this step NH₃ replaces the grafted group's NMe₂ with NH₂, releasing HNMe₂", "what_changes": "the rest of the precursor", "here": "Ta(NtBu)(NMe₂)₃"}], "method": {"slab": "The slab was cut from the bulk crystal, with 7 atomic layers, and Ta outermost on both sides. The lowest 3 are held at the bulk's places. The cell has r²SCAN+rVV10's own lattice constants. θ-TaN has the structure of WC, and isn't the usual hexagonal phase, ε. Barrier films are mostly cubic or amorphous. The full, ordered layer is an idealised ending. For this record DFT relaxed all but the 36 held atoms of the slab's 140 (Ta₄₉C₈H₃₂N₅₁), in a periodic cell of 10.15 by 10.15 Å at 120° (0.89 nm²) that is 27.5 Å high.", "dft": "Plane-wave PAW DFT in our DFT code, with a cutoff of 510 eV (around which the plane waves fade out), a 3×3 mesh of k-points shifted from Γ by 0.5 and 0.5 of a step, Gaussian smearing of 0.2 eV and a dipole correction. Each gas is one molecule in a box, at the same cutoff. Structures were converged on r²SCAN+rVV10's own forces, to 0.03 eV/Å unless a doubt says otherwise, by our optimiser, in which a learned potential only chooses the next point. Each energy is then a single point with a search for lower electronic states, magnetic ones included. The values in rev-vdW-DF2 and RPBE are such single points on r²SCAN+rVV10's structures, and not those methods' own minima or saddles. RPBE has no dispersion term, so can put a state that dispersion binds, as it does a large adsorbed molecule, far too high.", "search": "Paths were searched with the potential PET-MAD (PET-MAD-S 1.6, learned from r²SCAN without spin), with D3(BJ) added. From 6 choices of reacting atoms it relaxed 256 poses with the bonds half made, tried to climb from 36 of them to saddles, and drove the bonds from 20 other starts, and found 35 paths, repeats included. The choices were of these sorts: at the grafted Ta, with the molecule's hydrogen going straight to the NMe₂; at the grafted Ta, with the molecule's proton passed on by an NH bonded to three Ta. A second learned potential made 144 further searches for saddles and relaxed 200 poses of the adsorbed gas. 4 of the lowest paths were then tried in DFT. The record gives one that runs downhill from the gas if there is one, and otherwise the lowest, preferring those without side reactions. Each saddle has a negative curvature in DFT, and was followed down on both sides. A lower path, or another reaction altogether, may exist. Any barrier between the gas and the path's start wasn't searched for in DFT.", "zero_point_terms": "They are harmonic, from the vibrations of 17 atoms at and around the reacting bonds, with all the others held. Each is for r²SCAN+rVV10's own states, and needn't suit a method whose value is between others."}, "known_errors": ["This sort of step missed our check against measurements. Against 4 measured apparent activation energies, of silanes with silica's OH and of water with Al–CH₃, with zero-point terms added, r²SCAN+rVV10 was off by 0.27 eV on average (31% of their mean size), and too low in 2. On the same structures the error was 0.26 eV (30%) in HSE06-D3(BJ), 0.28 eV (33%) in rev-vdW-DF2, 0.48 eV (56%) in RPBE. Of 5 differences over 0.3 eV between those cases, r²SCAN+rVV10 had the right sign in 3, and was off by 0.45 eV (55%) on average. One reference was measured in supercritical CO₂, and one is our slope through two measured rates. No barrier of a metal precursor, or on a nitride, was checked. As a rough test of energies, one molecule's ligand exchanges in r²SCAN+rVV10 released this share of a whole cycle's measured heat, which includes the film's condensation: 72% for Al₂O₃.", "In 97 random steps of this kind, searched with one potential, a second search with twice the tries found a path more than 0.1 eV lower, or one with no barrier, in 16, where barriers averaged 0.9 eV. Three slower ones hadn't ended, and neither search can find a mechanism that wasn't among its routes.", "On our structures, mostly of non-metals, VASP's single points repeated 133 of r²SCAN+rVV10's barriers to 0.008 eV on average (1% of their mean size), and 159 reaction energies to 0.012 eV (1%). A finer k-mesh moved such values by under 0.01 eV on average (under 1%), and by 0.17 eV at most.", "Energies are electronic ones, extrapolated to no smearing, with no zero-point, thermal or entropy terms and no spin–orbit coupling. They hold for this slab and coverage, and the slab's size wasn't varied for this case."], "doubts": ["Some of these results are doubtful; see the notes after them."], "reacting_bonds": {"site_and_mechanism": "at the grafted Ta, with the molecule's hydrogen going straight to the NMe₂", "bonds_to_form": ["H142–N124", "Ta108–N141"], "bonds_to_break": ["N141–H142"], "bonds_free_to_break_or_stay": ["Ta108–N124"]}, "outcome": "One saddle was found on the path.", "values": [{"quantity": "barrier", "definition": "The energy of the saddle less that of the path's start.", "eV": {"r²SCAN+rVV10": 0.99, "rev-vdW-DF2": 0.99, "RPBE": 1.32}, "agreement": "The slab's 2 methods with dispersion span 0.00 eV, or 0% of r²SCAN+rVV10's value.", "zero_point_term_to_add_eV": {"r²SCAN+rVV10": -0.04}}, {"quantity": "saddle's energy from the gas", "definition": "The energy of the saddle less that of the reactants apart. It's negative where the saddle lies below the gas's level.", "eV": {"r²SCAN+rVV10": 0.63, "rev-vdW-DF2": 0.72, "RPBE": 1.45}, "agreement": "The slab's 2 methods with dispersion agree on the sign, and span 0.09 eV, or 14% of r²SCAN+rVV10's value. RPBE, without dispersion, has the same sign as r²SCAN+rVV10.", "zero_point_term_to_add_eV": {"r²SCAN+rVV10": 0.0}}, {"quantity": "reverse barrier", "definition": "The energy of the saddle less that of the path's end.", "eV": {"r²SCAN+rVV10": 0.38, "rev-vdW-DF2": 0.35, "RPBE": 0.38}, "agreement": "The slab's 2 methods with dispersion span 0.03 eV, or 8% of r²SCAN+rVV10's value.", "zero_point_term_to_add_eV": {"r²SCAN+rVV10": -0.13}}, {"quantity": "largest rise", "definition": "Each method's own largest rise from one state to a later one, between the reactants and the products, among the states that it calculated. In r²SCAN+rVV10 it's from the path's start to the saddle.", "eV": {"r²SCAN+rVV10": 0.99, "rev-vdW-DF2": 0.99, "RPBE": 1.45}, "agreement": "The slab's 2 methods with dispersion span 0.00 eV, or 0% of r²SCAN+rVV10's value.", "zero_point_term_to_add_eV": {"r²SCAN+rVV10": -0.04}}, {"quantity": "adsorption energy", "definition": "The energy of the path's start less that of the reactants apart. It's negative where the gas binds, before it reacts. Only places near the reacting sites were searched.", "eV": {"r²SCAN+rVV10": -0.36, "rev-vdW-DF2": -0.27, "RPBE": 0.13}, "agreement": "The slab's 2 methods with dispersion agree on the sign, and span 0.09 eV, or 25% of r²SCAN+rVV10's value. RPBE, without dispersion, has the opposite sign to r²SCAN+rVV10.", "zero_point_term_to_add_eV": {"r²SCAN+rVV10": 0.04}}, {"quantity": "reaction energy", "definition": "The energy of the products apart less that of the reactants apart. It's negative where the step releases energy. The surface after was relaxed from this path's end, and may not be in its lowest form.", "eV": {"r²SCAN+rVV10": 0.05, "rev-vdW-DF2": 0.08, "RPBE": -0.51}, "agreement": "The slab's 2 methods with dispersion agree on the sign, and span 0.03 eV. RPBE, without dispersion, has the opposite sign to r²SCAN+rVV10.", "zero_point_term_to_add_eV": {"r²SCAN+rVV10": 0.05}}, {"quantity": "reaction energy before anything leaves", "definition": "The energy of the path's end less that of the reactants apart.", "eV": {"r²SCAN+rVV10": 0.26, "rev-vdW-DF2": 0.38, "RPBE": 1.06}, "agreement": "The slab's 2 methods with dispersion agree on the sign, and span 0.12 eV, or 46% of r²SCAN+rVV10's value. RPBE, without dispersion, has the same sign as r²SCAN+rVV10.", "zero_point_term_to_add_eV": {"r²SCAN+rVV10": 0.13}}, {"quantity": "desorption energy of what leaves", "definition": "The energy of the products apart less that of the path's end. It includes the surface's relaxation afterwards, and no barrier to it was searched for.", "eV": {"r²SCAN+rVV10": -0.21, "rev-vdW-DF2": -0.29, "RPBE": -1.57}, "agreement": "The slab's 2 methods with dispersion agree on the sign, and span 0.08 eV, or 38% of r²SCAN+rVV10's value. RPBE, without dispersion, has the same sign as r²SCAN+rVV10.", "zero_point_term_to_add_eV": {"r²SCAN+rVV10": -0.08}}], "rate_constants": {"about": "log₁₀ of rates in s⁻¹ over one saddle at one site, by harmonic transition-state theory. Each takes its method's energies, and r²SCAN+rVV10's quantum vibrations of the atoms that the zero-point terms cover, with those under 50 cm⁻¹ raised to that. The spread is that of the methods with dispersion. It isn't the whole error, since tunnelling, other paths, anharmonic motion and the other atoms' entropy are left out. None is given where a barrier is too low for the theory, or from a molecule that the method binds by under 3kT. They haven't been checked against measurements, and aren't rates of growth or etching.", "tables": [{"of": "From the gas over the saddle. It's for a free site and an ideal gas at 1 Torr, and holds while adsorbed molecules mostly desorb again. None is given where they would mostly fill the site.", "rates": [{"celsius": 100, "log10_per_second": {"r²SCAN+rVV10": -6.8, "rev-vdW-DF2": -8.0, "RPBE": -17.8}, "spread_in_decades": 1.2}, {"celsius": 200, "log10_per_second": {"r²SCAN+rVV10": -5.1, "rev-vdW-DF2": -6.0, "RPBE": -13.7}, "spread_in_decades": 0.9}, {"celsius": 300, "log10_per_second": {"r²SCAN+rVV10": -3.9, "rev-vdW-DF2": -4.7, "RPBE": -11.1}, "spread_in_decades": 0.8}, {"celsius": 400, "log10_per_second": {"r²SCAN+rVV10": -3.1, "rev-vdW-DF2": -3.7, "RPBE": -9.2}, "spread_in_decades": 0.6}]}, {"of": "From the path's start over the saddle. The molecule can desorb instead, so this doesn't rank gases by how readily they react.", "rates": [{"celsius": 100, "log10_per_second": {"r²SCAN+rVV10": -2.5, "rev-vdW-DF2": -2.4, "RPBE": null}, "spread_in_decades": 0.1}, {"celsius": 200, "log10_per_second": {"r²SCAN+rVV10": 0.1, "rev-vdW-DF2": 0.2, "RPBE": null}, "spread_in_decades": 0.1}, {"celsius": 300, "log10_per_second": {"r²SCAN+rVV10": 1.7, "rev-vdW-DF2": 1.8, "RPBE": null}, "spread_in_decades": 0.1}, {"celsius": 400, "log10_per_second": {"r²SCAN+rVV10": 2.9, "rev-vdW-DF2": 3.0, "RPBE": null}, "spread_in_decades": 0.1}]}]}, "notes": ["A separate search over sites and conformers found no product of this equation alone that lies more than 0.05 eV below this path's.", "rev-vdW-DF2's values are less sure, since the program warned of the surface before the step, the path's start and the surface after the step (density in vacuum).", "In rev-vdW-DF2 the atoms' moments differ much from r²SCAN+rVV10's in the surface before the step, the path's start, the saddle, the path's end and the surface after the step.", "In RPBE the atoms' moments differ much from r²SCAN+rVV10's in the surface before the step, the path's start, the saddle, the path's end and the surface after the step."], "states": {"about": "All of these are r²SCAN+rVV10's, unless a key names another method. An atom's number is its place in the cell, and a bonded neighbour is any atom within about 1.3 times the sum of the covalent radii, which at a saddle can be a mere contact. Energies count from the surface before the step, with any arriving gas far away. An imaginary wavenumber is from DFT's curvature along a direction that the optimiser's model gave, so its size is a lower limit. Stiff vibrations are the harmonic ones above 1300 cm⁻¹, of the atoms around the reacting bonds alone. Atoms' moments are Hirshfeld's. Where a molecule has no bound empty level, its LUMO is a state of its box. A d band's centre is taken from 10 eV below the Fermi level to 5 eV above. The dipole is the whole cell's, and is positive where its positive end is on top.", "in_order": [{"state": "the surface before the step", "is": "a minimum", "lengths_Å": {"Ta108–N124": 2.01}, "bonded_neighbours_Å": {"Ta108": "N113 1.79, N85 2.00, N133 2.01, N124 2.01", "N124": "C125 1.45, C123 1.45, Ta108 2.01"}, "bader_charges_e": {"Ta108": 2.53, "N124": -1.25}, "moments_muB": {"cell": 0.77, "Ta108": 0.01, "N124": 0.0}, "work_function_eV": 3.11, "d_band_centres_from_the_fermi_level_eV": {"Ta108": 0.5}, "cell's_moment_by_method_muB": {"r²SCAN+rVV10": 0.8, "rev-vdW-DF2": 0.0, "RPBE": 0.0}, "dipole_e_Å": 1.04}, {"state": "the arriving gas", "is": "a molecule of NH₃", "lengths_Å": {"N141–H142": 1.01}, "stiff_vibrations_per_cm": [1669, 1671, 3472, 3592, 3593], "bonded_neighbours_Å": {"N141": "H143 1.01, H142 1.01, H144 1.01", "H142": "N141 1.01"}, "bader_charges_e": {"N141": -1.05, "H142": 0.35}, "homo_lumo_gap_eV": {"r²SCAN+rVV10": 6.23}}, {"state": "the path's start", "is": "a minimum", "energy_eV": -0.36, "lengths_Å": {"H142–N124": 4.82, "Ta108–N141": 5.8, "N141–H142": 1.01, "Ta108–N124": 2.02}, "bonded_neighbours_Å": {"Ta108": "N113 1.79, N85 2.00, N133 2.01, N124 2.02", "N124": "C123 1.45, C125 1.45, Ta108 2.02", "N141": "H142 1.01, H144 1.02, H143 1.02", "H142": "N141 1.01"}, "bader_charges_e": {"Ta108": 2.54, "N124": -1.25, "N141": -1.07, "H142": 0.36, "sum over the atoms from the gas": 0.02}, "moments_muB": {"cell": 1.05, "Ta108": 0.01, "N124": 0.0, "N141": 0.0, "H142": 0.0}, "work_function_eV": 2.82, "dipole_e_Å": 1.19}, {"state": "the saddle", "is": "a saddle", "energy_eV": 0.63, "lengths_Å": {"H142–N124": 1.28, "Ta108–N141": 2.35, "N141–H142": 1.28, "Ta108–N124": 2.29}, "angles_deg": {"N141–H142–N124": 143, "Ta108–N124–H142": 77, "H142–N141–Ta108": 75, "N124–Ta108–N141": 63}, "imaginary_wavenumber_per_cm": 1070, "bonded_neighbours_Å": {"Ta108": "N113 1.81, N85 1.99, N133 2.04, N124 2.29, N141 2.35", "N124": "H142 1.28, C123 1.45, C125 1.46, Ta108 2.29", "N141": "H144 1.01, H143 1.01, H142 1.28, Ta108 2.35", "H142": "N124 1.28, N141 1.28"}, "bader_charges_e": {"Ta108": 2.54, "N124": -1.21, "N141": -1.29, "H142": 0.49}, "moments_muB": {"cell": 0.71, "Ta108": 0.01, "N124": 0.0, "N141": 0.0, "H142": 0.0}, "work_function_eV": 3.17, "dipole_e_Å": 1.01}, {"state": "the path's end", "is": "a minimum", "energy_eV": 0.26, "lengths_Å": {"H142–N124": 1.02, "Ta108–N141": 2.1, "N141–H142": 2.45, "Ta108–N124": 2.64}, "bonded_neighbours_Å": {"Ta108": "N113 1.83, N85 1.99, N133 2.04, N141 2.10, N124 2.64", "N124": "H142 1.02, C125 1.47, C123 1.48, Ta108 2.64", "N141": "H144 1.01, H143 1.01, Ta108 2.10", "H142": "N124 1.02"}, "bader_charges_e": {"Ta108": 2.56, "N124": -1.05, "N141": -1.29, "H142": 0.35}, "moments_muB": {"cell": -0.53, "Ta108": 0.0, "N124": 0.0, "N141": 0.0, "H142": 0.0}, "work_function_eV": 2.99, "dipole_e_Å": 1.11}, {"state": "the surface after the step", "is": "a minimum", "lengths_Å": {"Ta108–N141": 2.01}, "stiff_vibrations_per_cm": [1529, 3517, 3613], "bonded_neighbours_Å": {"Ta108": "N113 1.79, N85 1.98, N133 2.01, N141 2.01", "N141": "H144 1.01, H143 1.01, Ta108 2.01"}, "bader_charges_e": {"Ta108": 2.55, "N141": -1.31}, "moments_muB": {"cell": 0.04, "Ta108": 0.01, "N141": 0.0}, "work_function_eV": 3.27, "dipole_e_Å": 0.97}, {"state": "the leaving gas", "is": "a molecule of C₂H₇N", "lengths_Å": {"H142–N124": 1.01}, "bonded_neighbours_Å": {"N124": "H142 1.01, C125 1.45, C123 1.45", "H142": "N124 1.01"}, "bader_charges_e": {"N124": -1.03, "H142": 0.34}, "homo_lumo_gap_eV": {"r²SCAN+rVV10": 5.15}}]}, "structures": {"about": "Positions in Å of the reacting groups and the atoms that hold them, with the vacuum along +z. The slab is periodic in its plane, so two bonded atoms may be printed a cell apart. The minima and saddles are r²SCAN+rVV10's.", "the path's start": "N85 -1.70 5.87 15.93; Ta108 -1.57 5.75 17.92; N113 -2.94 6.62 18.66; C123 0.03 8.05 19.25; N124 0.02 6.69 18.75; C125 1.28 6.04 19.02; H126 -0.93 8.54 19.07; H127 0.82 8.65 18.76; H128 0.23 8.08 20.33; H129 2.11 6.53 18.49; H130 1.52 6.08 20.10; H131 1.27 4.99 18.73; N133 -1.73 3.94 18.78; N141 3.50 3.11 18.98; H142 3.10 3.18 19.91; H143 3.89 4.03 18.77; H144 4.28 2.47 19.03", "the saddle": "N85 -1.70 5.86 15.98; Ta108 -1.49 5.93 17.96; N113 -3.11 6.44 18.58; C123 -0.46 9.08 18.83; N124 -0.50 7.65 19.10; C125 -0.65 7.41 20.53; H126 -0.21 9.25 17.79; H127 0.31 9.56 19.46; H128 -1.41 9.58 19.04; H129 0.22 7.82 21.08; H130 -1.55 7.88 20.94; H131 -0.70 6.34 20.74; N133 -1.64 4.03 18.71; N141 0.79 5.69 18.50; H142 0.49 6.89 18.83; H143 1.49 5.67 17.76; H144 1.13 5.14 19.27", "the path's end": "N85 -1.70 5.86 15.97; Ta108 -1.49 5.93 17.95; N113 -3.07 6.53 18.65; C123 -0.88 9.57 18.75; N124 -0.53 8.16 18.97; C125 -0.56 7.89 20.42; H126 -0.65 9.87 17.73; H127 -0.34 10.23 19.45; H128 -1.95 9.71 18.92; H129 0.13 8.54 20.96; H130 -1.57 8.08 20.78; H131 -0.31 6.85 20.61; N133 -1.76 4.02 18.64; N141 0.49 5.59 18.59; H142 0.44 8.03 18.68; H143 1.33 6.06 18.27; H144 0.74 5.05 19.41"}, "notes_on_the_results": {"doubts": ["The products apart lie below the path's end, so the surface or the molecule has rearranged, and the desorption energy is no plain binding energy.", "The program warned of the electronic state or energy of the surface before the step (unconfirmed state).", "The program warned of the electronic state or energy of the path's start (unconfirmed state).", "The program warned of the electronic state or energy of the saddle (unconfirmed state).", "The single point of the path's end has a force of 0.14 eV/Å, where the run that made its structure had 0.01.", "The program warned of the electronic state or energy of the path's end (changed order, unconfirmed state)."]}, "run_times": ["search for the lowest product with the learned potential PET-MAD and D3(BJ), 2 runs (144 to 150 atoms): 639 to 653 s each on 16 vCPUs (AMD EPYC, Intel Xeon).", "first guesses at the step's saddles with the learned potential PET-MAD and D3(BJ), 2 runs (144 to 150 atoms): 532 to 550 s each on 16 vCPUs (Intel Xeon).", "relaxations with a learned potential, and not DFT, 3 runs (134 to 144 atoms): 42 to 62 s each on one shared H100.", "checks of the proposed structures with the learned potential PET-MAD and D3(BJ), 3 runs (144 to 150 atoms): 102 to 612 s each on 8 vCPUs (AMD EPYC).", "r²SCAN+rVV10 relaxation in our DFT code, with the learned potential PET-MAD choosing the steps (108 atoms): 159 s on 16 vCPUs (AMD EPYC).", "r²SCAN+rVV10 single point in our DFT code, with a search for lower electronic states (108 atoms): 7,406 s on 16 vCPUs (AMD EPYC).", "r²SCAN+rVV10 relaxation of a molecule in our DFT code, with the learned potential PET-MAD choosing the steps (42 atoms): 237 s on 16 vCPUs (AMD EPYC).", "r²SCAN+rVV10 single point of a molecule in our DFT code, with a search for lower electronic states (42 atoms): 59 s on 16 vCPUs (AMD EPYC).", "r²SCAN+rVV10 relaxation in our DFT code, with the learned potential PET-MAD choosing the steps, 14 runs (134 to 144 atoms): 2,057 to 11,117 s each on 32 vCPUs (AMD EPYC, Intel Xeon).", "r²SCAN+rVV10 single point in our DFT code, with a search for lower electronic states, 17 runs (134 to 144 atoms): 2,716 to 10,140 s each on 32 vCPUs (AMD EPYC, AMD EPYC 9755, Intel Xeon).", "search for the step's paths with the learned potential PET-MAD and D3(BJ) (144 atoms): 13,263 s on 16 vCPUs (AMD EPYC).", "searches for saddles and their ends with a learned potential, and not DFT, 3 runs (144 atoms): 28 to 473 s each on one shared H100.", "turning groups about their bonds, with no energies: 3 s on 4 vCPUs (Intel Xeon).", "r²SCAN+rVV10 relaxation of a molecule in our DFT code, with the learned potential PET-MAD choosing the steps, 3 runs (4 to 10 atoms): 14 to 28 s each on 8 vCPUs (AMD EPYC).", "r²SCAN+rVV10 single point of a molecule in our DFT code, with a search for lower electronic states, 3 runs (4 to 10 atoms): 14 to 29 s each on 8 vCPUs (AMD EPYC).", "r²SCAN+rVV10 search for saddles and their ends in our DFT code, with the learned potential PET-MAD choosing the steps (144 atoms): 24,964 s on 32 vCPUs (AMD EPYC).", "rev-vdW-DF2 single point of a molecule in our DFT code, with a search for lower electronic states, 2 runs (4 to 10 atoms): 11 to 14 s each on 8 vCPUs (AMD EPYC).", "RPBE single point of a molecule in our DFT code, with a search for lower electronic states, 2 runs (4 to 10 atoms): 7 s each on 8 vCPUs (AMD EPYC).", "rev-vdW-DF2 single point in our DFT code, with a search for lower electronic states (140 atoms): 649 s on 32 vCPUs (AMD EPYC 9755).", "RPBE single point in our DFT code, with a search for lower electronic states (140 atoms): 700 s on 32 vCPUs (AMD EPYC 9755).", "rev-vdW-DF2 single points on 4 structures in our DFT code, with a search for lower electronic states (144 atoms): 2,017 s on 32 vCPUs (Intel Xeon).", "RPBE single points on 4 structures in our DFT code, with a search for lower electronic states (144 atoms): 2,245 s on 32 vCPUs (AMD EPYC).", "r²SCAN+rVV10 force constants by finite differences in our DFT code, 5 runs (134 to 144 atoms): 4,570 to 8,765 s each on 32 vCPUs (AMD EPYC, Intel Xeon).", "r²SCAN+rVV10 force constants by finite differences in our DFT code, 2 runs (4 to 10 atoms): 47 to 131 s each on 8 vCPUs (AMD EPYC)."]}